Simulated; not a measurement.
{"formula": "ZnGeP2", "space_group": "I-42d", "property": "the electronic and static permittivities, Born charges and optical vibrations at Γ", "method": {"name": "the dielectric response, starting from the crystal as relaxed in PBE", "program": "our DFT code", "run_in": "PBE", "as_run": ["Our DFT code calculated the response to a field and the vibrations at Γ by perturbation theory in PBE, for the relaxed crystal. The k-mesh may be coarse for the vibrations. It wasn't refined further, since a small error in their forces would change the static permittivity by under 4%."], "by_quantity": ["birefringence: PBE, of the electrons alone, at long wavelengths; in size", "refractive index: PBE, of the electrons alone, at long wavelengths"], "in_general": "Perturbation theory gives the electronic permittivity and, except in most magnets, the Born charges. Where it can't take the ground state's functional, another stands in. Harmonic vibrations give the ions' part. Against measurements, r²SCAN's electronic permittivity was typically 5% off (HSE06's 2%), at worst 31% high or 66% low, and the top frequency 3%. Across 120 crystals, r²SCAN's static permittivity was typically 4% off below 20, and 21% above. Our DFT code gives the electrons' response and force constants. A repeat uses VASP. Our own scripts take slopes where runs give only forces or Berry phases, impose symmetry and sum rules, find the modes, and apply Gonze and Lee's formulas.", "caveats": ["In our tests r²SCAN's ε∞ was 7% above measurement in GaAs, but 29% in Cu₂O, whose band edge has d states."]}, "notes": ["Our DFT code calculated the response to a field and the vibrations at Γ by perturbation theory in PBE, for the relaxed crystal. The k-mesh may be coarse for the vibrations. It wasn't refined further, since a small error in their forces would change the static permittivity by under 4%."], "caution": "Some of these results are doubtful; see the notes after them.", "structure": {"cell": {"a": 5.5, "c": 10.842}, "sites": [["Zn", "4a", 0, 0, 0], ["Ge", "4b", 0, 0, 0.5], ["P", "8d", 0.2534, 0.25, 0.125]], "relaxed_in": "PBE", "starting_structure": "a measured one from the Crystallography Open Database"}, "values": {"electronic_permittivity": 12.25, "static_permittivity": 14.1, "refractive_index": 3.5, "birefringence": 0.053, "lowest_optical_vibration_at_Γ_in_cm⁻¹": 95, "highest_vibration_at_Γ_without_the_longitudinal_shift_in_cm⁻¹": 373, "highest_vibration_at_Γ_with_the_longitudinal_shift_in_cm⁻¹": 380}, "notes_on_the_results": {"notes": ["Electronic permittivity ε∞, with the ions held: 12.13 in the plane of a and b and 12.50 along c, with a mean of 12.25. Well below the gap and above the vibrations, the mean gives a refractive index of 3.500, and the birefringence is 0.053, with the higher index for a field along c. In PBE, whose gaps are usually too narrow, the least direct gap is only 1.18 eV, so the index and the figures that follow from it may be too large. In our tests r²SCAN's ε∞ was 7% above measurement in GaAs, but 29% in Cu₂O, whose band edge has d states.", "Born charges in e, as means over directions: Zn +1.65, Ge +2.14, P −1.90.", "Static permittivity, with the ions free and the cell held: 13.9 in the plane of a and b and 14.3 along c, with a mean of 14.1. Of the 1.81 that the ions add to the mean, 0.54 comes from the vibration at 357 cm⁻¹ (kinetic energy 73% P and 27% Ge), 0.50 from that at 326 cm⁻¹ (74% P and 18% Zn) and 0.35 from that at 346 cm⁻¹ (73% P and 23% Ge). The lowest vibration that adds 0.1 or more is at 314 cm⁻¹ (81% P and 19% Zn), and adds 0.23. The polar vibrations' mean frequency, weighted by what each adds and taken over inverse squares, is 324 cm⁻¹. That leaves out those under 194 cm⁻¹, which together add only 0.02.", "Optical vibrations at Γ, without the longitudinal shift, in cm⁻¹: 95* (×2), 116*, 118, 136* (×2), 194* (×2), 234, 306, 309, 314* (×2), 326*, 342, 346* (×2), 357* (×2), 364, 373*. Those marked * are infrared-active. The lowest one's kinetic energy is 62% Zn, 20% P and 18% Ge, and the highest one's 82% P and 17% Ge. With the field that a long polar wave brings, the highest frequency in any direction is 380 cm⁻¹, and that vibration's kinetic energy is 77% P and 23% Ge."], "on_the_method": {"caveats": ["In PBE, whose gaps are usually too narrow, the least direct gap is only 1.18 eV, so the index and the figures that follow from it may be too large."]}}, "run_times": {"this_calculation": ["Our DFT code, PBE DFPT Γ-point phonons, permittivity and Born charges with their ground state (8 atoms, 147 k-points, 3,264-point non-uniform k-mesh for the field's response in a reduced basis): 4.6 min on 16 vCPUs (Intel Xeon)."]}}